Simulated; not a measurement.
{"material": "amorphous SiO₂/largely crystalline HfO₂ with an oxide layer of 50% Ce and 50% Ti", "family": "dipole layers between amorphous silica and largely crystalline hafnia", "design": {"dopant": "Ti", "codopant": "Ce", "share": 50}, "added_cations_1e14_per_cm2": {"Ce": 3.63, "Ti": 3.63}, "method": "Learned potentials made this structure. NEP89 quenched the two films, and PET-MAD relaxed them, and then, with every mass set to 25 u, melted the middle of the stack at 5000 K, held it at 3200 K for 4.5 ps, cooled it to 1400 K in 9 ps and then to 100 K, and relaxed it. r²SCAN at 500 eV (PAW, Γ point, dipole correction) then relaxed it for up to 12 steps, towards 0.12 eV/Å. Atoms tagged 0 stayed where the potentials put them, and those tagged 2 moved as one body. The undoped stacks' and crystalline oxides' values were calculated beforehand in the DFT code, with the same PAW files. A threshold shift is the vacuum step of a blank, which is the same stack with a layer of HfO₂, less this stack's.", "check_against_measurements": "This method missed its check: for six elements, differences between mean shifts were 0.32 V off, where 0.25 was allowed and predicting no change gives 0.44. That supports a large change's direction, and not its size. The other quantities are unchecked. No measured shift was compared for Ce. Measured with Ti alone, in other stacks: about +0.25 V for 1 nm of its oxide (Maeng et al., Applied Physics Letters 96, 082905, 2010).", "limits": "There is no silicon channel, gate metal or fixed charge, and the layer was put at the interface by hand. The potentials have no explicit long-range electrostatics. PET-MAD's energies favour large dipoles more than r²SCAN's do, so it probably exaggerates differences between layers. The slab's free faces can set its gap. The melt's height is fixed by an assumed volume for each oxide, which the added thickness mostly repeats.", "note": "This is one small glass. Its step scatters from glass to glass by 0.6 to 1.2 V, depending on the layer, so only the mean of many is a prediction. A state's shares are as the DFT code divides it among the atoms, and another division would give other shares.", "zero_of_the_shifts": "The blank only adds HfO₂ to HfO₂, which should shift nothing, yet its vacuum step lies 0.26 ± 0.05 V from that of the stack with no layer, for an unknown cause. So the zero of these shifts is unsure by about that much, and those from the blank were mostly more negative than the measured ones.", "threshold_shift_of_all_cells_V": {"mean": -0.348, "standard_error": 0.055, "cells": 124, "mean_from_the_stack_with_no_layer": -0.085}, "r2SCAN": {"vacuum_step_hafnia_less_silica_eV": -2.04, "slab_gap_eV": 1.625, "highest_filled_state_shares": {"Si": 0.03, "O": 0.94, "Hf": 0.0, "Ce": 0.03, "Ti": 0.0}, "lowest_empty_state_shares": {"Si": 0.0, "O": 0.05, "Hf": 0.0, "Ce": 0.95, "Ti": 0.0}, "threshold_shift_V": 0.799, "largest_force_left_eV_per_angstrom": 0.097, "dopants": {"Ce": {"effective_coordination_number": 4.83, "oxygen_bond_angstrom": 2.216, "share_of_its_oxygens_on_Si": 0.33, "share_of_its_oxygens_on_Hf": 0.5}, "Ti": {"effective_coordination_number": 4.08, "oxygen_bond_angstrom": 1.838, "share_of_its_oxygens_on_Si": 0.38, "share_of_its_oxygens_on_Hf": 0.38}}, "Si_O_Si_bridges": 41, "oxygens_on_one_Si": 14, "O_O_bonds": 0}, "structure_from_the_learned_potentials": {"cell_angstrom": [10.5, 10.5, 29.0], "elements": "Si Si O O O O Si Si O Si Si Si O O Si O O O O O Si Si Si O Si Si O O Si Si O Si O O O O O Si Si O O O O O O O O O O O Si O Si O O O Si O O O Si O O O O O O O O Si Si O O O O O Hf Hf Hf O O O Hf O O O O O Hf O Hf O Hf O O O O Hf O O Hf O Hf Hf Hf O O Hf Hf O Hf O O O O O Hf O O O O O Hf Hf Hf O Hf O Hf O O O O O O Hf O O O O O Hf O Hf O O Ce O Ti O Ce O O O O O Ce O O Ti O O Ce O O O Ti Ti", "tags": "111011101000100000101010100111110001000011100110010010100101111001100101112111111212122221212121122212221112112222121112212121122211112222221121111111111111111111111111", "positions_angstrom": [[4.73, 1.596, 12.968], [8.136, 1.055, 9.106], [1.822, 5.694, 9.468], [2.651, 1.291, 7.087], [4.887, 0.018, 13.423], [6.186, 2.292, 13.039], [4.935, 8.901, 13.309], [8.625, 1.405, 5.978], [10.211, 5.894, 12.801], [2.862, 2.906, 7.018], [1.826, 6.92, 8.371], [10.411, 3.842, 5.928], [6.269, 4.302, 18.23], [6.499, 3.457, 7.251], [7.624, 4.631, 7.295], [4.256, 3.054, 6.096], [7.015, 5.874, 6.471], [8.949, 10.359, 5.555], [5.539, 8.398, 11.875], [7.37, 8.236, 5.43], [9.127, 10.486, 11.812], [3.783, 0.12, 7.125], [2.624, 4.27, 9.834], [3.461, 9.398, 6.094], [7.12, 8.207, 11.548], [7.291, 8.768, 8.636], [8.755, 1.414, 7.621], [2.197, 5.256, 13.65], [9.368, 4.517, 12.62], [7.749, 3.988, 10.164], [9.104, 4.145, 11.069], [6.632, 5.427, 12.456], [2.096, 7.242, 5.224], [6.136, 8.044, 7.746], [7.091, 1.838, 5.492], [1.573, 1.454, 12.64], [9.135, 4.276, 6.841], [0.604, 6.722, 5.712], [6.324, 7.329, 6.282], [3.176, 3.6, 8.476], [9.146, 1.145, 12.93], [7.763, 9.596, 12.012], [7.523, 2.432, 9.732], [7.843, 4.937, 8.859], [9.776, 2.42, 5.346], [7.443, 7.954, 9.996], [1.507, 8.446, 8.903], [1.421, 3.504, 6.511], [3.222, 7.095, 7.547], [1.112, 7.561, 14.186], [3.409, 7.758, 6.069], [8.639, 8.682, 7.677], [0.795, 5.99, 14.045], [4.869, 7.239, 5.56], [3.222, 8.284, 10.68], [10.0, 7.893, 5.447], [8.78, 8.806, 6.028], [2.063, 0.263, 10.334], [7.026, 10.352, 8.884], [6.549, 4.593, 11.066], [2.326, 1.6, 11.23], [7.384, 6.432, 16.313], [1.834, 3.006, 10.53], [5.224, 0.85, 6.9], [3.758, 9.966, 8.586], [10.176, 3.514, 13.526], [3.715, 4.834, 10.865], [0.204, 5.249, 5.091], [0.657, 6.54, 7.329], [2.646, 9.388, 9.657], [5.748, 2.313, 6.379], [9.171, 0.501, 10.249], [6.573, 1.65, 15.781], [6.222, 2.468, 20.25], [7.913, 2.502, 23.903], [1.3, 0.761, 18.343], [7.465, 6.082, 18.277], [2.062, 6.015, 18.209], [4.954, 7.89, 19.815], [0.913, 7.798, 18.127], [3.714, 2.249, 19.665], [2.663, 6.006, 23.897], [10.065, 7.75, 19.736], [10.354, 2.505, 23.846], [0.364, 10.358, 14.923], [7.915, 6.0, 23.898], [2.656, 9.506, 23.901], [10.308, 7.757, 21.89], [9.059, 7.754, 23.476], [5.882, 5.991, 20.189], [6.472, 9.502, 22.376], [8.832, 0.656, 18.085], [9.06, 0.751, 23.478], [0.935, 5.995, 20.125], [7.585, 4.248, 22.087], [8.662, 3.037, 15.724], [9.031, 9.559, 20.014], [3.806, 0.753, 23.476], [5.058, 0.752, 21.892], [7.588, 0.749, 22.09], [2.248, 2.62, 18.334], [5.059, 7.751, 21.889], [3.806, 7.754, 23.473], [3.809, 4.254, 23.478], [10.175, 0.8, 19.709], [6.286, 9.525, 20.257], [0.97, 2.587, 20.201], [1.223, 6.006, 22.37], [7.588, 9.487, 18.511], [3.23, 4.605, 19.065], [6.473, 6.0, 22.375], [7.586, 7.753, 22.088], [5.058, 4.252, 21.893], [10.31, 0.753, 21.89], [1.011, 9.447, 20.214], [10.355, 6.006, 23.843], [0.271, 1.674, 14.045], [6.223, 7.797, 18.356], [3.625, 2.503, 16.908], [2.336, 7.757, 22.082], [2.338, 0.756, 22.085], [6.057, 0.642, 18.176], [6.472, 2.499, 22.376], [5.006, 4.105, 19.773], [1.22, 9.506, 22.371], [7.174, 9.494, 16.515], [4.998, 0.77, 19.86], [10.35, 9.506, 23.846], [1.223, 2.505, 22.373], [2.661, 2.506, 23.902], [0.836, 4.189, 18.031], [5.838, 8.478, 14.566], [8.84, 5.974, 19.924], [8.919, 4.451, 17.865], [5.097, 9.502, 23.844], [9.06, 4.25, 23.474], [5.103, 2.502, 23.85], [5.105, 6.006, 23.849], [7.908, 9.502, 23.909], [2.337, 4.255, 22.087], [3.745, 9.683, 19.798], [10.047, 4.29, 19.735], [10.309, 4.251, 21.888], [2.22, 9.348, 18.496], [5.848, 4.105, 15.221], [0.091, 5.512, 15.448], [3.595, 4.06, 15.225], [0.929, 2.768, 15.803], [7.016, 3.038, 14.564], [3.474, 9.898, 16.981], [3.393, 6.605, 12.024], [10.322, 9.446, 12.2], [5.189, 5.678, 13.08], [8.982, 2.55, 19.728], [3.938, 1.702, 11.564], [7.486, 6.819, 12.285], [4.974, 0.362, 16.054], [8.726, 7.81, 18.205], [2.864, 5.516, 16.47], [7.371, 8.031, 15.49], [8.866, 8.27, 14.526], [3.353, 7.446, 18.746], [7.613, 2.463, 17.869], [3.521, 8.188, 13.439], [7.814, 4.577, 13.325], [3.879, 2.117, 14.253], [10.444, 8.924, 13.967], [10.165, 3.987, 16.282]]}, "structure_after_r2SCAN": {"cell_angstrom": [10.5, 10.5, 29.0], "elements": "Si Si O O O O Si Si O Si Si Si O O Si O O O O O Si Si Si O Si Si O O Si Si O Si O O O O O Si Si O O O O O O O O O O O Si O Si O O O Si O O O Si O O O O O O O O Si Si O O O O O Hf Hf Hf O O O Hf O O O O O Hf O Hf O Hf O O O O Hf O O Hf O Hf Hf Hf O O Hf Hf O Hf O O O O O Hf O O O O O Hf Hf Hf O Hf O Hf O O O O O O Hf O O O O O Hf O Hf O O Ce O Ti O Ce O O O O O Ce O O Ti O O Ce O O O Ti Ti", "tags": "111011101000100000101010100111110001000011100110010010100101111001100101112111111212122221212121122212221112112222121112212121122211112222221121111111111111111111111111", "positions_angstrom": [[4.901, 1.619, 13.007], [8.151, 1.042, 9.099], [1.826, 5.686, 9.452], [2.651, 1.291, 7.087], [5.073, 0.039, 13.461], [6.362, 2.302, 13.118], [5.117, 8.917, 13.372], [8.625, 1.405, 5.978], [10.339, 5.781, 12.734], [2.862, 2.906, 7.018], [1.826, 6.92, 8.371], [10.411, 3.842, 5.928], [6.508, 4.332, 18.26], [6.499, 3.457, 7.251], [7.624, 4.631, 7.295], [4.256, 3.054, 6.096], [7.015, 5.874, 6.471], [8.949, 10.359, 5.555], [5.65, 8.4, 11.922], [7.37, 8.236, 5.43], [9.27, 10.417, 11.751], [3.783, 0.12, 7.125], [2.691, 4.317, 9.837], [3.461, 9.398, 6.094], [7.217, 8.182, 11.539], [7.291, 8.768, 8.636], [8.755, 1.414, 7.621], [2.32, 5.124, 13.64], [9.444, 4.441, 12.581], [7.775, 3.962, 10.147], [9.147, 4.082, 11.037], [6.718, 5.409, 12.458], [2.096, 7.242, 5.224], [6.136, 8.044, 7.746], [7.091, 1.838, 5.492], [1.772, 1.476, 12.697], [9.135, 4.276, 6.841], [0.604, 6.722, 5.712], [6.324, 7.329, 6.282], [3.176, 3.6, 8.476], [9.34, 1.014, 12.926], [7.908, 9.542, 12.002], [7.529, 2.411, 9.728], [7.843, 4.937, 8.859], [9.776, 2.42, 5.346], [7.462, 7.932, 9.979], [1.545, 8.436, 8.965], [1.421, 3.504, 6.511], [3.222, 7.095, 7.547], [1.305, 7.468, 13.941], [3.409, 7.758, 6.069], [8.639, 8.682, 7.677], [0.924, 5.9, 13.966], [4.869, 7.239, 5.56], [3.285, 8.358, 10.753], [10.0, 7.893, 5.447], [8.78, 8.806, 6.028], [2.16, 0.312, 10.374], [7.026, 10.352, 8.884], [6.598, 4.554, 11.09], [2.489, 1.633, 11.266], [7.645, 6.47, 16.359], [1.978, 3.049, 10.612], [5.224, 0.85, 6.9], [3.758, 9.966, 8.586], [10.196, 3.409, 13.503], [3.794, 4.961, 10.817], [0.204, 5.249, 5.091], [0.657, 6.54, 7.329], [2.681, 9.408, 9.689], [5.748, 2.313, 6.379], [9.224, 0.487, 10.211], [6.741, 1.739, 15.884], [6.504, 2.502, 20.267], [8.186, 2.54, 23.941], [1.566, 0.796, 18.409], [7.722, 6.123, 18.317], [2.333, 6.052, 18.24], [5.23, 7.929, 19.845], [1.177, 7.833, 18.168], [4.016, 2.279, 19.645], [2.936, 6.045, 23.934], [10.338, 7.779, 19.778], [10.627, 2.543, 23.883], [0.62, 10.268, 14.827], [8.188, 6.039, 23.936], [2.929, 9.544, 23.938], [10.581, 7.796, 21.927], [9.332, 7.792, 23.513], [6.162, 6.03, 20.214], [6.745, 9.54, 22.413], [9.091, 0.709, 18.126], [9.333, 0.789, 23.515], [1.206, 6.025, 20.162], [7.858, 4.286, 22.124], [8.776, 3.132, 15.818], [9.309, 9.597, 20.038], [4.079, 0.791, 23.514], [5.331, 0.79, 21.929], [7.861, 0.788, 22.127], [2.494, 2.674, 18.388], [5.332, 7.789, 21.926], [4.079, 7.793, 23.51], [4.082, 4.292, 23.515], [10.441, 0.838, 19.742], [6.572, 9.561, 20.292], [1.254, 2.643, 20.244], [1.496, 6.045, 22.407], [7.869, 9.521, 18.523], [3.492, 4.641, 19.095], [6.746, 6.039, 22.412], [7.86, 7.791, 22.125], [5.331, 4.29, 21.93], [10.583, 0.791, 21.928], [1.291, 9.474, 20.26], [10.628, 6.044, 23.88], [0.421, 1.616, 14.046], [6.473, 7.852, 18.368], [3.779, 2.617, 16.894], [2.609, 7.795, 22.119], [2.611, 0.794, 22.122], [6.312, 0.647, 18.195], [6.745, 2.537, 22.414], [5.265, 4.136, 19.812], [1.493, 9.544, 22.408], [7.515, 9.517, 16.517], [5.28, 0.793, 19.893], [10.624, 9.544, 23.883], [1.496, 2.543, 22.41], [2.934, 2.544, 23.939], [1.088, 4.235, 18.044], [6.06, 8.546, 14.621], [9.104, 6.011, 19.98], [9.152, 4.481, 17.941], [5.37, 9.54, 23.881], [9.333, 4.288, 23.511], [5.376, 2.54, 23.887], [5.378, 6.044, 23.886], [8.181, 9.54, 23.946], [2.61, 4.293, 22.124], [4.021, 9.722, 19.836], [10.312, 4.332, 19.776], [10.582, 4.289, 21.925], [2.489, 9.373, 18.552], [6.036, 4.173, 15.274], [0.247, 5.501, 15.401], [3.808, 4.141, 15.205], [0.991, 2.721, 15.817], [7.196, 3.108, 14.618], [3.716, 9.972, 17.037], [3.487, 6.675, 12.08], [10.484, 9.366, 12.05], [5.29, 5.656, 13.123], [9.264, 2.585, 19.776], [4.109, 1.725, 11.603], [7.581, 6.785, 12.255], [5.212, 0.385, 16.045], [8.992, 7.831, 18.259], [3.045, 5.603, 16.462], [7.634, 8.051, 15.49], [9.085, 8.223, 14.445], [3.619, 7.48, 18.797], [7.832, 2.502, 17.938], [3.713, 8.212, 13.564], [7.916, 4.583, 13.322], [4.06, 2.132, 14.302], [10.651, 8.876, 13.826], [10.347, 4.011, 16.326]]}, "run_times": ["melt and quench of 2 cells with the learned potential PET-MAD, 64 runs (168 atoms): 2,435 to 5,540 s each on 4 vCPUs (AMD EPYC, Intel Xeon).", "r²SCAN relaxation, 128 runs (168 atoms): 388 to 6,854 s each on 16 vCPUs (AMD EPYC, Intel Xeon).", "HSE06 single point, 3 runs (168 atoms): 588 to 840 s each on 16 vCPUs (AMD EPYC)."]}